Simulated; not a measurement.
{"formula": "Li3Sm2DyS6", "space_group": "C2/m", "property": "relaxed structure and formation energy", "method": {"name": "r²SCAN", "program": "our DFT code", "known_error": "On compounds of trivalent lanthanides with 4f in the core in our tests, it missed measured volumes by 1.5% and five formation enthalpies by 0.1 eV per atom on average. Its competing phases and elements may have used any of our builds. Put on one zero, their energies agreed within 0.13 meV per atom in nine of ten, but about one magnetic run in fifty ended in another state."}, "notes": ["A learned potential took the relaxation's first steps, and DFT finished it. No distortion of lower symmetry was looked for, except any that an order of spins or orbitals brings, so the crystal may be unstable against one.", "The hull is built from a list of measured and predicted phases of these elements, in the same method. Most of those were relaxed by a learned potential and then loosely by DFT, which in a few left the potential's cell as it was.", "A label such as Li1 counts that element's sites, in the structure's order.", "The formation energy is relative to bcc Li, rhombohedral Sm, hcp Dy (taken without spin, though weak 5d moments would lower that metal by about 20 meV per atom in r²SCAN with 4f frozen) and orthorhombic S₈.", "Our list of phases has no other structure of this formula, so none was compared.", "Sm and Dy are calculated as trivalent, with their 4f electrons held in the core, so those moments and levels are left out. Their PAW files are pslibrary's, regenerated with an added f projector that was set by agreement with VASP.", "Holding 4f in the core leaves false steps in formation energy from one lanthanide to the next. The energy above the hull mostly cancels these steps. A frozen 4f shell overstates the lanthanides' contraction. In our r²SCAN tests against measured cells, insulators' volumes were typically 2% too large with Pr or Nd and 1 to 2% too small with Dy to Tm, against 0.5% too large with Y, La or Lu. Sm's empty 4f level may really lie below the conduction band, and narrow the gap.", "The gap in r²SCAN is usually too narrow, unless a real 4f level lies inside it."], "values": {"formation_energy_eV_per_atom": -2.093, "energy_above_hull_meV_per_atom": 1, "band_gap_eV": 2.22, "gap_is_direct": false, "least_direct_gap_eV": 2.67, "density_g_per_cm3": 4.43, "volume_Å3_per_atom": 21.1, "magnetic_order_without_4f_moments": "none", "dimensions_of_bonding": 3, "is_polar": false, "nearest_neighbours_Å": {"Li–S": 2.71, "Dy–S": 2.74, "Sm–S": 2.79}, "neighbours": {"Li1": "6 S (4 at 2.74 and 2 at 2.79 Å) [LiS₆ octahedron]", "Li2": "6 S (2 at 2.71, 2 at 2.74 and 2 at 2.83 Å) [LiS₆ octahedron, angles 86 to 93°]", "Sm": "6 S at 2.79 Å [SmS₆ octahedron]", "Dy": "6 S at 2.74 Å [DyS₆ octahedron]", "S1": "3 Li (2 at 2.71 and 1 at 2.79 Å), 1 Dy at 2.74 Å and 2 Sm at 2.79 Å", "S2": "3 Li (2 at 2.74 and 1 at 2.83 Å), 1 Dy at 2.74 Å and 2 Sm at 2.79 Å"}, "shortest_distances_of_other_pairs_Å": {"Li–Dy": 3.82, "Li–Sm": 3.85, "Li–Li": 3.87, "Sm–Sm": 3.96, "Sm–Dy": 3.96}, "lowest_mixture_of_other_formulas": [{"formula": "LiSmS2", "space_group": "R-3m", "share_of_atoms": 0.667, "formation_energy_eV_per_atom": -2.078, "structure_is_from": "the Materials Project"}, {"formula": "LiDyS2", "space_group": "R-3m", "share_of_atoms": 0.333, "formation_energy_eV_per_atom": -2.126, "structure_is_from": "the Materials Project"}], "energy_above_that_mixture_meV_per_atom": 1}, "structure": {"cell": {"a": 6.87, "b": 11.905, "c": 6.6, "beta": 110.22}, "sites": [["Li", "2a", 0, 0, 0], ["Li", "4g", 0, 0.3377, 0], ["Sm", "4h", 0, 0.167, 0.5], ["Dy", "2d", 0, 0.5, 0.5], ["S", "4i", 0.2559, 0, 0.7514], ["S", "8j", 0.2476, 0.3363, 0.7524]], "relaxed_in": "r²SCAN", "before_relaxation": {"source": "a calculated one from the Alexandria database", "space_group": "C2/m", "cell": {"a": 6.885, "b": 11.927, "c": 6.604, "beta": 110.29}, "sites": [["Li", "2a", 0, 0, 0], ["Li", "4g", 0, 0.3367, 0], ["Sm", "4h", 0, 0.1669, 0.5], ["Dy", "2d", 0, 0.5, 0.5], ["S", "4i", 0.2561, 0, 0.7524], ["S", "8j", 0.2481, 0.3362, 0.7534]]}}, "notes_on_the_results": {"notes": ["Through its 6 S, each Li shares edges with 6 Li, 4 Sm and 2 Dy, and corners with 4 Sm and 2 Dy. Through its 6 S, Sm shares edges with 6 Li, 3 Sm and 3 Dy, and corners with 6 Li. Through its 6 S, Dy shares edges with 6 Li and 6 Sm, and corners with 6 Li.", "No moments survive from a start with parallel spins.", "The band gap is indirect, from Γ to the zone-boundary point k = (0, 1, 0). The least direct gap lies at the zone-boundary point k = (0.5, 0.5, −0.5). Here k is in the reciprocal axes of the conventional cell."]}, "run_times": {"relaxation_and_ground_state": ["The learned potential PET-OMat, first guess at the structure, which DFT may not use (12 atoms): 10 s on 4 vCPUs (AMD EPYC).", "Our DFT code, r²SCAN single point, 2 runs (12 atoms): 22 s (180 k-points) and 46 s (36 k-points, spin-polarised) on 4 vCPUs (Intel Xeon).", "Our DFT code, r²SCAN relaxation (12 atoms, 36 k-points, 6 steps): 18 s on 4 vCPUs (Intel Xeon).", "Our DFT code, r²SCAN single point with band energies (12 atoms, 36 k-points, bands at 97 k-points): 9 s on 16 vCPUs (Intel Xeon).", "Our DFT code, r²SCAN single point with band energies, 2 runs (12 atoms, 36 k-points): 12 s (bands at 17 k-points) and 23 s (bands at 47 k-points) on 4 vCPUs (Intel Xeon).", "Together these used 11 vCPU-minutes."]}}